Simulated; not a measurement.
{"formula": "K2EuSiSe5", "space_group": "P2_1/c", "property": "refractive index and optical absorption", "method": {"name": "r²SCAN+rVV10 by independent particles, moved to HSE06's gap, without excitons, local fields, phonons or spin–orbit coupling", "program": "dft", "known_error": "We have no test on magnets, and in our tests on 54 other crystals with direct gaps over 1.2 eV, it missed the refractive index measured below the gap by 3% on average."}, "notes": ["The onsets share the error of HSE06's gap. In our tests on three rock-salt chalcogenides of divalent europium, HSE06's gap was 1 to 1.5 eV narrower than the measured one, and we have no test on its other compounds.", "Coordinates of k are in the reciprocal axes of the conventional cell.", "The remaining notes are on the crystal's structure and ground state.", "r²SCAN can make the volume of a compound of divalent Eu 5% too small.", "r²SCAN puts europium's filled 4f states too high, so the real gap may be much wider than r²SCAN's.", "r²SCAN+rVV10 can choose the wrong magnetic order, or give one to a crystal that really has none."], "caution": "The crystal's structure or ground state is in some doubt; see the notes after the results.", "structure": {"cell": {"a": 11.621, "b": 9.776, "c": 8.822, "beta": 91.28}, "sites": [["K", "4e", 0.0535, 0.1985, 0.0364], ["K", "4e", 0.196, 0.5555, 0.8681], ["Eu", "4e", 0.4855, 0.2308, 0.1004], ["Si", "4e", 0.2525, 0.02, 0.792], ["Se", "4e", 0.0739, 0.5141, 0.1941], ["Se", "4e", 0.2466, 0.6293, 0.496], ["Se", "4e", 0.2868, 0.2406, 0.8531], ["Se", "4e", 0.3997, 0.5393, 0.1376], ["Se", "4e", 0.4151, 0.5629, 0.6652]], "relaxed_in": "r²SCAN+rVV10", "starting_structure": "a measured one from the Crystallography Open Database"}, "values": {"refractive_index_at_long_wavelengths": 2.31, "electronic_permittivity": 5.34, "refractive_index_at_589_nm": 2.8, "refractive_index_at_589_nm_by_polarisation": {"at 44° from c": 2.44, "along b": 2.84, "at 45° from a": 3.07}, "birefringence_at_long_wavelengths": 0.426, "birefringence_at_589_nm": 0.631, "abbe_number": null, "onset_of_direct_absorption_at_1_per_μm_eV": 2.01, "onset_above_band_gap_eV": 0.07, "onset_of_direct_absorption_at_10_per_μm_eV": 2.13, "direct_absorption_at_589_nm_per_μm": 7.9, "efficiency_of_an_ideal_solar_cell_0.5_μm_thick_by_direct_absorption_percent": 18.7}, "ground_state": {"method": "r²SCAN+rVV10", "program": "dft", "energy_above_hull_meV_per_atom": 21, "magnetic_order": "ferromagnetic", "kind_of_order_is_decided_in_this_method": false}, "notes_on_the_results": {"notes": ["Every transition is moved up by 1.52 eV, which makes the least direct gap 1.95 eV, as in HSE06. That is also its band gap, to within 0.02 eV.", "The transition across r²SCAN+rVV10's least direct gap, at a point near k = (0.3, 0, 0.25), is weak: its Kane energy 2|p|²/m is 0.02 eV, as a mean over polarisations. That is summed over the 5 transitions within about 0.03 eV of the lowest. The first transition at that point whose mean Kane energy is 1 eV or more lies 2.06 eV higher.", "The polarisations' onsets lie close together: their spread, from where one reaches 1 per μm to where all do, is 0.05 eV.", "Up to 9 eV, the mean ε₂, smoothed by 0.1 eV, has peaks of 2.2 at 2.2 eV, 0.61 at 2.9 eV, 9.1 at 4.6 eV and 7.1 at 8.2 eV.", "Light of 589 nm lies above the direct gap, so the index there is the real part of a complex one, which we haven't tested and which can change fast with the wavelength. The mean index doesn't rise from 656 nm to 486, where it is 2.55 and 2.18, so it has no Abbe number.", "Sunlight (AM1.5G) offers 16.1 mA/cm² above the band gap of 1.94 eV, of which a film 500 nm thick on a mirror, with no reflection at its front, absorbs 12.5. With only the radiative loss of a perfect absorber with that gap, a film's efficiency would be 18.7%. That is as uncertain as the absorption near the edge.", "The shift exceeds the gap that it corrects, so the strength of the absorption near the edge is uncertain. Where that absorption is strong, the index is uncertain too, even at long wavelengths. In a magnet one shift for all transitions is crude, and those within an ion's own shell, which colour many such crystals, are missing. Local fields, which are strong in a molecule or a molecular ion, would lower the index most along its bonds, and can halve the birefringence. r²SCAN+rVV10 misplaces the f levels of Eu, so the transitions from or to them are unreliable.", "The remaining notes are on the crystal's structure and ground state.", "The magnetic order is undecided, since the lowest states are too close to rank with confidence."]}, "run_times": {"this_property": ["HSE06 single point with band energies (36 atoms, 4 k-points, bands at 7 k-points, spin-polarised): 1.7 min on 32 vCPUs (AMD EPYC).", "r²SCAN+rVV10 single point with independent-particle optics, 2 runs (36 atoms, 54 k-points, spin-polarised): 6.0 min (1 k-point for the optics, 94 empty bands) and 3.4 h (225 empty bands, k·p interpolation between the k-points) on 16 vCPUs (Intel Xeon).", "Together these used 56 vCPU-hours."]}}